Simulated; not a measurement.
{"formula": "YMnW2O8", "space_group": "P1", "property": "refractive index and optical absorption", "method": {"name": "r²SCAN+U by independent particles, moved to HSE06's gap, without excitons, local fields, phonons or spin–orbit coupling", "program": "dft", "known_error": "We have no test on magnets, and in our tests on 54 other crystals with direct gaps over 1.2 eV, it missed the refractive index measured below the gap by 3% on average."}, "notes": ["In a magnet one shift for all transitions is crude, and those within an ion's own shell, which colour many such crystals, are missing. If p, d or f levels of W form a band edge, spin–orbit coupling mixes them, which can brighten a weak or forbidden transition, though not one that parity forbids, and can shrink the spread between polarisations.", "Spin–orbit coupling, which is left out, may change the gap and this spectrum.", "The onsets share the error of HSE06's gap. In our tests on 44 magnetic insulators of 3d metals, HSE06 missed the measured gap, mostly an edge of absorption, by 0.7 eV on average, and was usually too wide.", "The remaining notes are on the crystal's structure and ground state.", "The gap in r²SCAN+U may be too narrow, but a U on Mo or W can also open a gap in a crystal that is really a metal.", "The magnetic orders were compared without spin–orbit coupling, which is strong on W, and can change which is lowest.", "r²SCAN+U can choose the wrong magnetic order, or give one to a crystal that really has none."], "caution": "Some of these results are doubtful; see the notes after them.", "values": {"refractive_index_at_long_wavelengths": 2.24, "electronic_permittivity": 5.03, "refractive_index_at_589_nm": 2.32, "refractive_index_at_589_nm_by_polarisation": {"at 40° from b": 2.11, "at 41° from a": 2.39, "at 22° from c": 2.45}, "birefringence_at_long_wavelengths": 0.122, "birefringence_at_589_nm": 0.346, "abbe_number": null, "onset_of_direct_absorption_at_1_per_μm_eV": 1.76, "onset_above_band_gap_eV": 0.06, "onset_of_direct_absorption_at_10_per_μm_eV": 3.56, "direct_absorption_at_589_nm_per_μm": 2.2, "efficiency_of_an_ideal_solar_cell_0.5_μm_thick_by_direct_absorption_percent": 21.6}, "structure": {"cell": {"a": 5.148, "b": 5.76, "c": 6.102, "alpha": 67.38, "beta": 65.44, "gamma": 87.18}, "sites": [["Y", "1a", 0, 0, 0], ["Mn", "1a", 0.5315, 0.6026, 0.9559], ["W", "1a", 0.2517, 0.6356, 0.5302], ["W", "1a", 0.784, 0.2951, 0.5034], ["O", "1a", 0.18, 0.4208, 0.3323], ["O", "1a", 0.2509, 0.904, 0.2599], ["O", "1a", 0.2579, 0.7501, 0.7867], ["O", "1a", 0.3818, 0.2985, 0.7214], ["O", "1a", 0.696, 0.6463, 0.3257], ["O", "1a", 0.7601, 0.1862, 0.2796], ["O", "1a", 0.7714, -0.0145, 0.759], ["O", "1a", 0.8632, 0.4446, 0.7592]], "relaxed_in": "r²SCAN+U (U = 1.7 eV on Mn and 3 eV on W)", "starting_structure": "a calculated one from the Alexandria database"}, "ground_state": {"method": "r²SCAN+U", "program": "dft", "energy_above_hull_meV_per_atom": 70, "magnetic_order": "antiferromagnetic", "kind_of_order_is_decided_in_this_method": false}, "notes_on_the_results": {"notes": ["Every transition is moved down by 0.14 eV, which makes the least direct gap 1.75 eV, as in HSE06. The band gap in HSE06 is 1.70 eV, and without phonons nothing is absorbed between the two.", "The transition across r²SCAN+U's least direct gap is weak: its Kane energy 2|p|²/m is 0.03 eV, as a mean over polarisations. No transition at that point up to 3.0 eV higher has a mean Kane energy of 1 eV.", "Some polarisation reaches 1 per μm at 1.75 eV, and at 1.84 eV all of them do, a spread of 0.09 eV. The first polarisation lies at 22° from b and the last at 24° from c, 77° apart.", "Up to 9 eV, the mean ε₂, smoothed by 0.1 eV, has peaks of 0.99 at 1.9 eV, 0.84 at 3.2 eV and 5.4 at 5.3 eV.", "Light of 589 nm lies above the direct gap, so the index there is the real part of a complex one, which we haven't tested and which can change fast with the wavelength. The mean index doesn't rise from 656 nm to 486, where it is 2.30 and 2.29, so it has no Abbe number.", "Sunlight (AM1.5G) offers 22.3 mA/cm² above the band gap of 1.70 eV, of which a film 500 nm thick on a mirror, with no reflection at its front, absorbs 16.7. With only the radiative loss of a perfect absorber with that gap, a film's efficiency would be 21.6%.", "HSE06 can hold up moments and open a false gap in a compound of a 4d or 5d metal that is really a metal, as many ruthenates and molybdates are.", "The remaining notes are on the crystal's structure and ground state.", "The magnetic order is undecided, since the lowest states are too close to rank with confidence.", "The gap depends on the order: in r²SCAN+U and on the same k-points, another state, with a net moment of 4.0 μB per formula unit, has a gap that is 0.06 eV narrower."]}, "run_times": {"this_property": ["HSE06 single point with band energies, 2 runs (24 atoms, 24 k-points, bands at 7 k-points, spin-polarised): 77 to 78 s each on 16 vCPUs (AMD EPYC).", "PBEsol+U single point, 2 runs (24 atoms, 12 k-points, spin-polarised): 12 to 14 s each on 4 vCPUs (AMD EPYC).", "PBEsol+U search for the lowest filling of the orbitals (24 atoms, 12 k-points, spin-polarised, light settings): 90 s on 4 vCPUs (AMD EPYC).", "r²SCAN+U single point with independent-particle optics (24 atoms, 144 k-points, 210 bands, k·p interpolation between the k-points, spin-polarised): 3.4 min on 16 vCPUs (AMD EPYC).", "r²SCAN+U single point with independent-particle optics (24 atoms, 144 k-points, 1 k-point for the optics, 74 empty bands, spin-polarised): 3.0 min on 16 vCPUs (AMD EPYC).", "Together these used 2.5 vCPU-hours."]}}